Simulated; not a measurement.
{"formula": "Ni7Pt3", "space_group": "C2/m", "property": "plasma frequency and Fermi velocity", "method": {"name": "r²SCAN", "program": "The DFT code and BoltzTraP2 26.3.1", "known_error": "In our tests on 28 metals, its plasma frequencies missed the measured ones by 13% in the median and were mostly too high, most of all in the magnets Fe and FeSn, at 1.7 and 2.6 times the measured."}, "notes": ["BoltzTraP2 interpolated the bands from 3455 irreducible k-points. The sums over the Fermi surface are at 300 K, without spin–orbit coupling. The plasma frequency is Drude's, unscreened. All electrons are taken to have one mean free path λ, which isn't calculated. Correlations that make electrons heavier are left out.", "These are the figures of the magnetic order that is given, and can change much with that order.", "The remaining notes are on the crystal's structure and ground state.", "r²SCAN can give a metal moments that are too large, or that the real one lacks, and can choose the wrong order."], "values": {"plasma_frequency_eV": 5.65, "rms_fermi_velocity_1e5_m_per_s": 3.66, "resistivity_times_mean_free_path_1e-16_ohm_m2": 7.45, "lowest_plasma_frequency_eV": 5.43, "highest_plasma_frequency_eV": 6.05, "resistivity_times_mean_free_path_along_best_axis_1e-16_ohm_m2": 6.43, "resistivity_times_mean_free_path_along_worst_axis_1e-16_ohm_m2": 8.63, "spin_polarisation_of_current_percent": 35}, "structure": {"cell": {"a": 13.182, "b": 3.666, "c": 5.146, "beta": 102.18}, "sites": [["Ni", "2a", 0, 0, 0], ["Ni", "4i", 0.1991, 0, 0.5997], ["Ni", "4i", 0.4003, 0, 0.6956], ["Ni", "4i", 0.4024, 0, 0.1966], ["Pt", "2c", 0, 0, 0.5], ["Pt", "4i", 0.1963, 0, 0.1089]], "relaxed_in": "r²SCAN", "starting_structure": "a calculated one from the Alexandria database"}, "ground_state": {"method": "r²SCAN", "program": "dft", "energy_above_hull_meV_per_atom": 5, "magnetic_order": "ferromagnetic"}, "notes_on_the_results": {"notes": ["The plasma frequency is 6.05 eV at 17° from c, 5.46 along b and 5.43 at 17° from the normal to the bc plane, with a root mean square of 5.65.", "The resistivity times λ is 6.43 × 10⁻¹⁶ Ω m² at 7° from c, 7.60 along b and 8.63 at 7° from the normal to the bc plane, with a harmonic mean of 7.45.", "The mean plasma frequency is 4.65 eV for the majority spin and 3.22 eV for the minority spin, which add in squares. In these sums the two spins have 0.14 and 0.97 states per eV and atom, with root-mean-square velocities of 8.52 and 2.22 × 10⁵ m/s. With one relaxation time, the current's spin polarisation is 35%, in favour of the majority spin."]}, "run_times": {"this_property": ["r²SCAN single point with band energies, 19 runs (10 atoms, 768 k-points, spin-polarised): from 37 s (bands at 329 k-points) to 54 s (bands at 320 k-points) on 16 vCPUs (AMD EPYC), summing to 14 min.", "BoltzTraP2, band interpolation and Boltzmann transport, 3 runs (10 atoms): from 32 s (20 bands, 176 irreducible k-points) to 44 s (21 bands, 1,318 irreducible k-points) on 4 vCPUs (Intel Xeon), summing to 1.9 min.", "BoltzTraP2, band interpolation and Boltzmann transport (10 atoms, 22 bands, 3,455 irreducible k-points): 60 s on 32 vCPUs (Intel Xeon).", "Together these used 4.4 vCPU-hours."]}}